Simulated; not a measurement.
{"formula": "C13H12O5", "space_group": "P2_1", "property": "relaxed structure and formation energy", "method": {"name": "r²SCAN+rVV10", "program": "dft", "known_error": "On molecular and organic crystals with hydrogen in our tests, none with a Hubbard U, it put 14 formation energies 0.1 eV per atom below their measured enthalpies, and made volumes 5% too small, on average. Its competing phases and elements may have used any of our builds. Put on one zero, their energies agreed within 0.13 meV per atom in nine of ten, but about one magnetic run in fifty ended in another state."}, "notes": ["The hull is built from a list of measured and predicted phases of these elements, in the same method. Most of those were relaxed by a learned potential and then loosely by DFT, which in a few left the potential's cell as it was.", "The formation energy leaves out zero-point energy, which matters with so much hydrogen.", "The cohesive energy is relative to free atoms, and not to free molecules.", "An organic compound can lie far above the hull and still keep, since its bonds change only over high barriers.", "The groups are judged by their atoms' distances, and leave out bonds to metals.", "A label such as C1 counts that element's sites, in the structure's order.", "The formation energy is relative to graphite, H₂ molecules and O₂ molecules.", "Our list of phases has no other structure of this formula, so none was compared.", "In a crystal of molecules, the gap in r²SCAN+rVV10 was typically 35 to 45% narrower than by G₀W₀ in our tests."], "structure": {"cell": {"a": 6.799, "b": 7.984, "c": 10.517, "beta": 102.34}, "sites": [["C", "2a", 0.0229, 0.0048, 0.3151], ["C", "2a", 0.0715, 0.7804, 0.0265], ["C", "2a", 0.0934, 0.8634, 0.1441], ["C", "2a", 0.0771, 0.6024, 0.5955], ["C", "2a", 0.0681, 0.422, 0.8048], ["C", "2a", 0.1251, 0.2583, 0.0427], ["C", "2a", 0.1833, 0.0126, 0.7626], ["C", "2a", 0.2042, 0.7397, 0.6742], ["C", "2a", 0.2249, 0.9915, 0.326], ["C", "2a", 0.2127, 0.5, 0.5276], ["C", "2a", 0.2649, 0.3955, 0.875], ["C", "2a", 0.2901, 0.3141, 0.9939], ["C", "2a", 0.3768, 0.5086, 0.3524], ["H", "2a", 0.0374, 0.1634, 0.4789], ["H", "2a", 0.073, 0.0534, 0.8171], ["H", "2a", 0.2, 0.7356, 0.9905], ["H", "2a", 0.152, 0.1971, 0.1366], ["H", "2a", 0.3212, 0.9719, 0.8281], ["H", "2a", 0.2145, 0.1128, 0.6996], ["H", "2a", 0.2903, 0.4066, 0.2987], ["H", "2a", 0.3509, 0.0416, 0.3955], ["H", "2a", 0.3931, 0.4372, 0.8375], ["H", "2a", 0.4112, 0.6045, 0.2873], ["H", "2a", 0.4398, 0.2915, 0.0518], ["H", "2a", 0.4865, 0.9575, 0.5871], ["O", "2a", 0.0919, 0.8745, 0.682], ["O", "2a", 0.2725, 0.9045, 0.2249], ["O", "2a", 0.2579, 0.5914, 0.4316], ["O", "2a", 0.2731, 0.3596, 0.5557], ["O", "2a", 0.38, 0.724, 0.726]], "relaxed_in": "r²SCAN+rVV10", "before_relaxation": {"source": "a measured one from the Crystallography Open Database", "space_group": "P2_1", "cell": {"a": 6.856, "b": 8.005, "c": 11.053, "beta": 102.38}, "sites": [["C", "2a", 0.013, 0, 0.2999], ["C", "2a", 0.0331, 0.7791, 0.0185], ["C", "2a", 0.0654, 0.8605, 0.132], ["C", "2a", 0.0768, 0.5976, 0.6096], ["C", "2a", 0.0872, 0.4256, 0.8166], ["C", "2a", 0.1617, 0.2659, 0.0439], ["C", "2a", 0.1746, 0.0143, 0.7565], ["C", "2a", 0.1996, 0.7415, 0.6778], ["C", "2a", 0.209, 0.9747, 0.3078], ["C", "2a", 0.2105, 0.4946, 0.5438], ["C", "2a", 0.2848, 0.4082, 0.8812], ["C", "2a", 0.3184, 0.3288, 0.9946], ["C", "2a", 0.3811, 0.5088, 0.3795], ["H", "2a", 0.0343, 0.1458, 0.4545], ["H", "2a", 0.0743, 0.1019, 0.7549], ["H", "2a", 0.14, 0.7352, 0.986], ["H", "2a", 0.1912, 0.2127, 0.1225], ["H", "2a", 0.2279, 0.9799, 0.8423], ["H", "2a", 0.2834, 0.0574, 0.7205], ["H", "2a", 0.3093, 0.4124, 0.3369], ["H", "2a", 0.3099, 0.0129, 0.375], ["H", "2a", 0.3924, 0.4496, 0.8482], ["H", "2a", 0.4084, 0.5889, 0.3181], ["H", "2a", 0.4517, 0.3166, 0.0404], ["H", "2a", 0.4926, 0.9715, 0.568], ["O", "2a", 0.0832, 0.8716, 0.685], ["O", "2a", 0.2481, 0.8883, 0.2089], ["O", "2a", 0.2598, 0.5885, 0.4558], ["O", "2a", 0.2628, 0.3536, 0.5679], ["O", "2a", 0.375, 0.7344, 0.7218]]}}, "values": {"formation_energy_eV_per_atom": -0.315, "energy_above_hull_meV_per_atom": 240, "cohesive_energy_eV_per_atom": 5.06, "band_gap_eV": 3.85, "gap_is_direct": true, "least_direct_gap_eV": 3.85, "density_g_per_cm3": 1.48, "volume_Å3_per_atom": 9.3, "magnetic_order": "none", "covalent_groups_of_non_metals_per_formula_unit": {"C13H12O5": 1}, "dimensions_of_bonding": 0, "is_polar": true, "nearest_neighbours_Å": {"C–H": 1.08, "C–O": 1.21, "C–C": 1.36}, "neighbours": {"C1 and C5": "3 C at 1.36 to 1.49 Å", "C2, C6, C11 and C12": "1 H at 1.08 Å and 2 C at 1.38 to 1.40 Å (C–C–C 116 to 122°)", "C3": "1 O at 1.37 Å and 2 C at 1.38 and 1.40 Å", "C4": "1 H at 1.09 Å and 3 C (1 at 1.49, 1 at 1.52 and 1 at 1.53 Å)", "C7 and C13": "3 H at 1.09 Å and 1 O at 1.44 to 1.45 Å", "C8 and C10": "2 O at 1.21 to 1.33 Å (125° apart) and 1 C at 1.52 to 1.53 Å", "C9": "1 H at 1.08 Å, 1 C at 1.36 Å and 1 O at 1.36 Å (C–C–O 112°)", "H1, H2, H3, H4, H5, H6, H7, H8, H9, H10, H11 and H12": "1 C at 1.08 to 1.09 Å", "O1, O2 and O3": "2 C at 1.33 to 1.45 Å (106 to 118° apart)", "O4 and O5": "1 C at 1.21 Å"}, "lowest_mixture_of_other_formulas": [{"formula": "H2O", "space_group": "R-3", "share_of_atoms": 0.5, "formation_energy_eV_per_atom": -1.067, "structure_is_from": "the Materials Project"}, {"formula": "C", "share_of_atoms": 0.417}, {"formula": "CH4", "space_group": "I-43m", "share_of_atoms": 0.083, "formation_energy_eV_per_atom": -0.258, "structure_is_from": "the Materials Project"}], "energy_above_that_mixture_meV_per_atom": 240}, "measured": ["Measured at 123 K: a = 6.856 Å, b = 8.005 Å, c = 11.053 Å and β = 102.38° (Liu and Ma, Organic letters, 2012; COD 1503572). The relaxed volume is 5.9% smaller. In the measured cell, the relaxed fractional coordinates put every atom but H within 0.30 Å of its measured place, and every H within 0.80 Å. A measured place of H is often rough, above all where it was found with X-rays, which hardly see H and put it too near the atom that it is bonded to."], "notes_on_the_results": {"notes": ["DFT reaches this structure both by itself and after a learned potential has taken the relaxation's first steps. No distortion of lower symmetry was looked for, except any that an order of spins or orbitals brings, so the crystal may be unstable against one.", "Its volume ends 6% smaller than in the measured structure from which it began. The calculation leaves out thermal and zero-point expansion.", "The strongest bonds, judged by their lengths, form separate C₁₃H₁₂O₅ groups, and the shortest contact between those is H–H at 2.14 Å. Between atoms other than H it is C–O at 2.86 Å.", "No moments survive from a start with parallel spins.", "The band gap is direct, at the zone-boundary point k = (0.5, 0, 0). The valence bands are as high at Γ, to within 0.01 eV. Here k is in the reciprocal axes of the conventional cell."]}, "run_times": {"relaxation_and_ground_state": ["The learned potential PET-MAD, first guess at the structure, which DFT may not use (60 atoms): 35 s on 4 vCPUs (AMD EPYC).", "r²SCAN+rVV10 single point, 2 runs (60 atoms, 16 k-points, spin-polarised): 41 to 42 s each on 16 vCPUs (Intel Xeon).", "r²SCAN+rVV10 relaxation, 4 runs (60 atoms): from 12 s (24 k-points, 2 steps) to 33 s (16 k-points, 16 steps) on 16 vCPUs (AMD EPYC), summing to 90 s.", "r²SCAN+rVV10 single point with band energies, 3 runs (60 atoms, 24 k-points): from 17 s (bands at 10 k-points) to 24 s (bands at 21 k-points) on 16 vCPUs, summing to 63 s.", "Together these used 65 vCPU-minutes."]}}